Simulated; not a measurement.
{"formula": "ScB2", "space_group": "P6/mmm", "property": "relaxed structure and ground state", "method": {"name": "LAK", "program": "VASP 6.6.1", "in_general": "The crystal is relaxed with density functional theory in VASP, a plane-wave PAW code, using LAK, a meta-GGA functional, with spin. DFT starts from a learned potential's guess (PET-MAD or PET-OMat) where that lies near the starting structure, and from the starting structure too where the guess goes far. A few collinear magnetic orders are tried wherever a moment survives, and the relaxation keeps the starting symmetry unless such an order lowers it. All this is at 0 K, for perfectly ordered crystals, without zero-point energy, spin–orbit coupling, a Hubbard U or long-range dispersion forces. VASP gives the energies, forces and stresses, and our own optimiser moves the atoms and the cell, with the stress corrected for the finite cutoff."}, "structure": {"cell": {"a": 3.151, "c": 3.54}, "sites": [["Sc", "1a", 0, 0, 0], ["B", "2d", "1/3", "2/3", 0.5]], "relaxed_in": "LAK", "starting_structure": "a measured one from the Crystallography Open Database", "before_relaxation": {"space_group": "P6/mmm", "cell": {"a": 3.15, "c": 3.52}, "sites": [["Sc", "1a", 0, 0, 0], ["B", "2d", "1/3", "2/3", 0.5]]}}, "values": {"volume_Å3_per_atom": 10.15, "density_g_per_cm3": 3.63, "formation_energy_eV_per_atom": -0.857, "band_gap_eV": 0.0, "magnetic_order": "none"}, "measured": ["Measured at an unlisted temperature: a = 3.150 Å and c = 3.520 Å (Inorganic Materials (USSR) 3, 1304, 1967; COD 1510831). The relaxed volume is 0.6% larger."], "notes_on_the_results": {"notes": ["Relaxed ScB₂: space group P6/mmm, 3 atoms in the primitive cell, 10.15 Å³ per atom, 3.63 g/cm³", "Neighbours: Sc has 12 B at 2.54 Å and 8 Sc (6 at 3.15 and 2 at 3.54 Å). B has 3 B at 1.82 Å and 6 Sc at 2.54 Å.", "Formation energy: −0.857 eV per atom, from hcp Sc (space group P6_3/mmc, ferromagnetic in LAK, unlike the real metal) and α-rhombohedral B (space group R-3m).", "Magnetism: no moments. No lower state came from starting with parallel spins.", "Band gap (LAK): none, so it is a metal. The density of states at the Fermi level, averaged over about 0.1 eV, is 0.28 per eV per atom."]}, "run_times": {"this_calculation": ["VASP, LAK single point, 3 runs (3 atoms, light settings): from 21 s (180 k-points, spin-polarised) to 29 s (900 k-points, spin-polarised) on 4 vCPUs, summing to 73 s.", "The learned potential PET-OMat, finite-difference Hessian to precondition DFT's relaxation, 2 runs (3 atoms): 10 to 11 s each on 4 vCPUs (AMD EPYC).", "VASP, LAK relaxation, 2 runs (3 atoms): 81 s (900 k-points, 4 steps) and 1.7 min (4,335 k-points, 3 steps) on 4 vCPUs.", "VASP, LAK single point with band energies (3 atoms, 1,617 k-points, bands at 288 k-points): 71 s on 4 vCPUs (Intel Xeon).", "Together these used 23 vCPU-minutes."]}}